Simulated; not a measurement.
{"formula": "Sc4Se5S", "space_group": "C2/m", "property": "relaxed structure and formation energy", "method": {"name": "r²SCAN", "program": "dft", "known_error": "On compounds other than oxides and halides in our tests, it missed measured formation enthalpies by 0.06 eV per atom and volumes by 1.6% on average. Its competing phases and elements may have used any of our builds. Put on one zero, their energies agreed within 0.13 meV per atom in nine of ten, but about one magnetic run in fifty ended in another state."}, "notes": ["A learned potential took the relaxation's first steps, and DFT finished it. No distortion of lower symmetry was looked for, except any that an order of spins or orbitals brings, so the crystal may be unstable against one.", "The hull is built from a list of measured and predicted phases of these elements, in the same method. Most of those were relaxed by a learned potential and then loosely by DFT, which in a few left the potential's cell as it was.", "In our tests the cohesive energies of 22 transition metals missed by 0.4 eV per atom on average, and a compound carries its elements' errors in proportion.", "A label such as Sc1 counts that element's sites, in the structure's order.", "The formation energy is relative to hcp Sc (ferromagnetic in r²SCAN, unlike the real metal; the moments lower that metal by about 40 meV per Sc atom), trigonal Se and orthorhombic S₈.", "Our list of phases has no other structure of this formula, so none was compared."], "caution": "Some of these results are doubtful; see the notes after them.", "structure": {"cell": {"a": 16.613, "b": 3.817, "c": 7.738, "beta": 104.06}, "sites": [["Sc", "4i", 0.1722, 0, 0.601], ["Sc", "4i", 0.4968, 0, 0.2436], ["Se", "2a", 0, 0, 0], ["Se", "4i", 0.3368, 0, 0.6539], ["Se", "4i", 0.3376, 0, 0.171], ["S", "2c", 0, 0, 0.5]], "relaxed_in": "r²SCAN", "before_relaxation": {"source": "a calculated one from the Alexandria database", "space_group": "C2/m", "cell": {"a": 16.653, "b": 3.816, "c": 7.76, "beta": 103.66}, "sites": [["Sc", "4i", 0.1709, 0, 0.5976], ["Sc", "4i", 0.4971, 0, 0.245], ["Se", "2a", 0, 0, 0], ["Se", "4i", 0.3362, 0, 0.6576], ["Se", "4i", 0.3376, 0, 0.1718], ["S", "2c", 0, 0, 0.5]]}}, "values": {"formation_energy_eV_per_atom": -1.917, "energy_above_hull_meV_per_atom": 91, "cohesive_energy_eV_per_atom": 5.09, "band_gap_eV": 0.0, "states_at_fermi_level_per_eV_per_atom": 0.04, "unenhanced_sommerfeld_coefficient_mJ_per_K2_per_mol_of_atoms": 0.09, "density_g_per_cm3": 4.23, "volume_Å3_per_atom": 23.8, "magnetic_order": "none", "dimensions_of_bonding": 3, "is_polar": false, "nearest_neighbours_Å": {"Sc–Se": 2.57, "Sc–S": 2.74}, "neighbours": {"Sc1": "5 Se (2 at 2.63, 1 at 2.67 and 2 at 2.72 Å) and 1 S at 2.78 Å [ScSe₅S octahedron, angles 86 to 97°]", "Sc2": "4 Se (1 at 2.57, 1 at 2.68 and 2 at 2.69 Å) and 2 S at 2.74 Å [ScSe₄S₂ octahedron]", "Se1": "4 Sc at 2.69 Å", "Se2": "4 Sc (1 at 2.67, 1 at 2.68 and 2 at 2.72 Å)", "Se3": "3 Sc (1 at 2.57 and 2 at 2.63 Å)", "S": "6 Sc (4 at 2.74 and 2 at 2.78 Å)"}, "shortest_distances_of_other_pairs_Å": {"Sc–Sc": 3.8}, "lowest_mixture_of_other_formulas": [{"formula": "Sc2Se3", "space_group": "Fddd", "share_of_atoms": 0.833, "formation_energy_eV_per_atom": -1.97, "structure_is_from": "the Materials Project"}, {"formula": "Sc2S3", "space_group": "Fddd", "share_of_atoms": 0.167, "formation_energy_eV_per_atom": -2.197, "structure_is_from": "the Materials Project"}], "energy_above_that_mixture_meV_per_atom": 91}, "notes_on_the_results": {"notes": ["The states at the Fermi level are averaged over about 0.1 eV. Its bands overlap so little that this average may be what gives it most of them, so they and the Sommerfeld coefficient are only rough.", "Through its 5 Se and 1 S, Sc1 shares edges with 8 Sc, and corners with 2 Sc (Sc–Se/S–Sc 172 to 180°). Through its 4 Se and 2 S, Sc2 shares edges with 8 Sc, and corners with 5 Sc (Sc–Se/S–Sc 172 to 180°).", "No lower state came from starting with parallel spins.", "It has no gap, as the valence and conduction bands overlap, by at least 0.06 eV.", "Its bands, in r²SCAN, touch or overlap only slightly, and that functional can close a real gap."]}, "run_times": {"relaxation_and_ground_state": ["The learned potential PET-MAD, first guess at the structure, which DFT may not use (10 atoms): 16 s on 4 vCPUs (AMD EPYC).", "r²SCAN single point, 2 runs (10 atoms): 10 s (36 k-points, spin-polarised) and 12 s (135 k-points, light settings) on 4 vCPUs (AMD EPYC).", "r²SCAN single point, 3 runs (10 atoms): from 8 s (135 k-points, spin-polarised, light settings) to 10 s (450 k-points) on 16 vCPUs (AMD EPYC), summing to 27 s.", "r²SCAN relaxation (10 atoms, 160 k-points, 6 steps): 12 s on 16 vCPUs (AMD EPYC).", "r²SCAN single point with band energies, 2 runs (10 atoms, 200 k-points): 7 s (bands at 21 k-points) and 16 s (bands at 282 k-points) on 16 vCPUs (AMD EPYC).", "r²SCAN single point with band energies (10 atoms, 200 k-points, bands at 11 k-points): 14 s on 4 vCPUs (AMD EPYC).", "Together these used 20 vCPU-minutes."]}}